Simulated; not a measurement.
{"formula": "Sb2O3", "space_group": "P2_12_12_1", "property": "band gap", "method": {"name": "HSE06, without phonons or spin–orbit coupling, but for the values that name the coupling", "program": "dft", "known_error": "In our tests on 31 oxides and halides of Zn, Cd, Ga, In, Ge, Sn or Sb, HSE06's gap was nearly always narrower than the measured one, by 0.55 eV on average."}, "notes": ["HSE06's band edges were sought on its k-mesh, at points where the ground state's bands lie at or near their edges, and where its own levels pointed to a narrower gap. So a place that symmetry doesn't fix is usually taken from those bands, and is only rough.", "The change that spin–orbit coupling makes to the gap is from HSE06 made self-consistent with it.", "Coordinates of k are in the reciprocal axes of the conventional cell.", "The remaining notes are on the crystal's structure and ground state.", "The measured crystal that matches it was made under high pressure, and may be only metastable at normal pressure.", "A real form can lie above another if it is made at high pressure or temperature. DFT can also misrank two forms, as r²SCAN puts rutile above anatase, and hcp Co above bcc."], "caution": "The crystal's structure or ground state is in some doubt; see the notes after the results.", "values": {"band_gap_eV": 3.55, "gap_type": "indirect", "valence_top_at": "near k = (0.39, 0, 0)", "conduction_bottom_at": "Γ", "least_direct_gap_eV": 3.73, "least_direct_gap_at": "Γ", "band_gap_with_spin_orbit_eV": 3.51, "least_direct_gap_with_spin_orbit_eV": 3.69}, "measured": ["Measured on Sb2O3 (phase not stated): band gap 4.2 eV.", "Measured on Sb2O3 (Pccn): band gap 3.32 eV (powder, UV-Vis diffuse reflectance).", "Measured on Sb2O3 (senarmontite, Fd-3m): band gap 4.2 eV."], "structure": {"cell": {"a": 7.611, "b": 7.719, "c": 11.809}, "sites": [["Sb", "4a", 0.0078, 0.012, 0.243], ["Sb", "4a", 0.0377, 0.566, 0.7617], ["Sb", "4a", 0.222, 0.2905, 0.485], ["Sb", "4a", 0.2312, 0.2421, 0.0168], ["O", "4a", 0.0146, 0.3598, 0.3922], ["O", "4a", 0.0654, 0.6848, 0.614], ["O", "4a", 0.0612, 0.2188, 0.1432], ["O", "4a", 0.1358, 0.7649, 0.8504], ["O", "4a", 0.1556, 0.4831, 0.9905], ["O", "4a", 0.2555, 0.4275, 0.7474]], "relaxed_in": "r²SCAN", "starting_structure": "a measured one from the Crystallography Open Database"}, "ground_state": {"method": "r²SCAN", "program": "dft", "energy_above_hull_meV_per_atom": 33, "band_gap_eV": 2.95, "band_gap_with_spin_orbit_eV": 2.91, "magnetic_order": "none"}, "notes_on_the_results": {"notes": ["The remaining notes are on the crystal's structure and ground state.", "Its volume ends 5% larger than in the measured structure from which it began, which is beyond the usual error.", "The crystal lies 33 meV per atom above another structure of this formula, a measured one (COD 9007609) in space group Fd-3m, made of separate Sb₄O₆ molecules."]}, "run_times": {"this_property": ["HSE06 single point with band energies (40 atoms, 18 k-points, bands at 7 k-points): 73 s on 32 vCPUs (AMD EPYC).", "HSE06 single point with band energies (40 atoms, 8 k-points, bands at 1 k-point): 48 s on 16 vCPUs (AMD EPYC).", "HSE06+SOC single point with band energies (40 atoms, 8 k-points, bands at 1 k-point): 3.9 min on 32 vCPUs (AMD EPYC).", "Together these used 2.9 vCPU-hours."]}}